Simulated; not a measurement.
{"formula": "SmCdTl", "space_group": "P6_3/mmc", "property": "plasma frequency and Fermi velocity", "method": {"name": "r²SCAN", "program": "Our DFT code and BoltzTraP2 26.3.1", "known_error": "In our tests on 28 metals, its plasma frequencies missed the measured ones by 13% in the median and were mostly too high, most of all in the magnets Fe and FeSn, at 1.7 and 2.6 times the measured."}, "notes": ["BoltzTraP2 interpolated the bands from 780 irreducible k-points. The sums over the Fermi surface are at 300 K, without spin–orbit coupling, averaged over magnetic domains. The plasma frequency is Drude's, unscreened. All electrons are taken to have one mean free path λ, which isn't calculated. Correlations that make electrons heavier are left out.", "These are the figures of the magnetic order that is given, and can change much with that order.", "The remaining notes are on the crystal's structure and ground state.", "A real form can lie above another if it is made at high pressure or temperature. DFT can also misrank two forms, as r²SCAN puts rutile above anatase, and hcp Co above bcc.", "Sm is calculated as trivalent, with its 4f electrons held in the core, so their moment and levels are left out. Its PAW file is pslibrary's, regenerated with an added f projector that was set by agreement with VASP.", "The ground state's values with spin–orbit coupling are our DFT code's without it, plus the changes that VASP finds in r²SCAN, since our DFT code can't add it with our PAW files that hold 4f electrons in the core."], "caution": "The crystal's structure or ground state is in some doubt; see the notes after the results.", "structure": {"cell": {"a": 4.934, "c": 7.409}, "sites": [["Sm", "2a", 0, 0, 0], ["Cd", "2c", "1/3", "2/3", 0.25], ["Tl", "2d", "1/3", "2/3", 0.75]], "relaxed_in": "r²SCAN", "starting_structure": "a calculated one from the Materials Project"}, "values": {"plasma_frequency_eV": 3.0, "rms_fermi_velocity_1e5_m_per_s": 4.03, "resistivity_times_mean_free_path_1e-16_ohm_m2": 25.8, "lowest_plasma_frequency_eV": 2.93, "highest_plasma_frequency_eV": 3.12, "resistivity_times_mean_free_path_along_best_axis_1e-16_ohm_m2": 20.0, "resistivity_times_mean_free_path_along_worst_axis_1e-16_ohm_m2": 30.2}, "ground_state": {"method": "r²SCAN", "program": "our DFT code", "energy_above_hull_meV_per_atom": 58, "magnetic_order_without_4f_moments": "antiferromagnetic"}, "notes_on_the_results": {"notes": ["The plasma frequency is 2.93 eV in the ab plane and 3.12 along c, with a root mean square of 3.00. On their own k-mesh, these sums have 0.55 states per eV and atom at the Fermi level.", "The resistivity times λ is 30.2 × 10⁻¹⁶ Ω m² in the ab plane and 20.0 along c, with a harmonic mean of 25.8.", "The remaining notes are on the crystal's structure and ground state.", "The crystal lies 58 meV per atom above another structure of this formula, one from OQMD in space group P6_3mc.", "Only some starts reach its moments, and DFT often gives such a metal moments that the real one lacks, so this one's may not be real."]}, "run_times": {"this_property": ["Our DFT code, r²SCAN single point with band energies, 7 runs (12 atoms, 350 k-points, spin-polarised): from 43 s (bands at 52 k-points) to 99 s (bands at 780 k-points) on 16 vCPUs (AMD EPYC), summing to 7.7 min.", "BoltzTraP2, band interpolation and Boltzmann transport, 4 runs (12 atoms): from 7 s (20 bands, 52 irreducible k-points) to 12 s (20 bands, 780 irreducible k-points) on 4 vCPUs, summing to 35 s.", "Together these used 2.1 vCPU-hours."]}}